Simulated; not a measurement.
{"formula": "CdSnSb2", "space_group": "I-42d", "property": "relaxed structure and formation energy", "method": {"name": "r²SCAN+rVV10", "program": "dft", "known_error": "On compounds with a large volume per atom in our tests, it missed measured formation enthalpies by 0.06 eV per atom and volumes by 1.7% on average."}, "notes": ["A learned potential took the relaxation's first steps, and DFT finished it. No distortion of lower symmetry was looked for, except any that an order of spins or orbitals brings, so the crystal may be unstable against one.", "The values with spin–orbit coupling rest on a further run, with no atom moved. All the others leave it out.", "The hull is built from a list of measured and predicted phases of these elements, in the same method. Most of those were relaxed by a learned potential and then loosely by DFT, which in a few left the potential's cell as it was.", "The formation energy is relative to hcp Cd, grey Sn and rhombohedral Sb.", "Our list of phases has no other structure of this formula, so none was compared.", "The relaxed crystal is itself among the listed phases, one from the Materials Project."], "caution": "Some of these results are doubtful; see the notes after them.", "values": {"formation_energy_eV_per_atom": -0.053, "energy_above_hull_meV_per_atom": 0, "cohesive_energy_eV_per_atom": 2.65, "band_gap_eV": 0.0, "states_at_fermi_level_per_eV_per_atom": 0.001, "unenhanced_sommerfeld_coefficient_mJ_per_K2_per_mol_of_atoms": 0.003, "density_g_per_cm3": 5.73, "volume_Å3_per_atom": 34.41, "magnetic_order": "none", "formation_energy_with_spin_orbit_eV_per_atom": -0.054, "band_gap_with_spin_orbit_eV": 0.0, "states_at_fermi_level_with_spin_orbit_per_eV_per_atom": 0.001, "dimensions_of_bonding": 3, "is_polar": false, "nearest_neighbours_Å": {"Cd–Sb": 2.81, "Sn–Sb": 2.82}, "neighbours": {"Cd": "4 Sb at 2.81 Å [tetrahedron]", "Sn": "4 Sb at 2.82 Å [tetrahedron]", "Sb": "2 Cd at 2.81 Å and 2 Sn at 2.82 Å"}, "lowest_mixture_of_other_formulas": [{"formula": "CdSb", "space_group": "Pbca", "share_of_atoms": 0.5, "formation_energy_eV_per_atom": -0.082, "structure_is_from": "the Materials Project"}, {"formula": "SnSb", "space_group": "C2/m", "share_of_atoms": 0.5, "formation_energy_eV_per_atom": -0.014, "structure_is_by_analogy": true}], "energy_above_that_mixture_meV_per_atom": -5}, "structure": {"cell": {"a": 6.533, "c": 12.901}, "sites": [["Cd", "4a", 0, 0, 0], ["Sn", "4b", 0, 0, 0.5], ["Sb", "8d", 0.2481, 0.25, 0.125]], "relaxed_in": "r²SCAN+rVV10", "before_relaxation": {"source": "a calculated one from the Materials Project", "space_group": "I-42d", "cell": {"a": 6.571, "c": 12.973}, "sites": [["Cd", "4a", 0, 0, 0], ["Sn", "4b", 0, 0, 0.5], ["Sb", "8d", 0.2482, 0.25, 0.125]]}}, "notes_on_the_results": {"notes": ["The states at the Fermi level are averaged over about 0.1 eV. The mesh of k-points doesn't resolve so few, so they and the Sommerfeld coefficient are only rough.", "No moments survive from a start with parallel spins.", "Any gap is under 0.05 eV, as the valence and conduction bands touch or nearly do. They are at most 0.01 eV apart.", "With spin–orbit coupling any gap is at most 0.04 eV.", "Its bands, in r²SCAN+rVV10, touch or overlap only slightly, and that functional can close a real gap."]}, "run_times": {"relaxation_and_ground_state": ["The learned potential PET-MAD, first guess at the structure, which DFT may not use (8 atoms): 13 s on 4 vCPUs (AMD EPYC).", "r²SCAN+rVV10 single point, 4 runs (8 atoms): from 8 s (147 k-points, light settings) to 39 s (32 k-points, spin-polarised) on 4 vCPUs (AMD EPYC), summing to 89 s.", "r²SCAN+rVV10 relaxation (8 atoms, 147 k-points, 4 steps): 66 s on 16 vCPUs (AMD EPYC).", "r²SCAN+rVV10 single point with band energies, 2 runs (8 atoms, 200 k-points): 13 s (bands at 90 k-points) and 58 s (bands at 279 k-points) on 16 vCPUs.", "r²SCAN+rVV10 single point with band energies, 3 runs (8 atoms, 200 k-points): from 21 s (bands at 3 k-points) to 29 s (bands at 20 k-points) on 4 vCPUs (AMD EPYC), summing to 75 s.", "r²SCAN+rVV10 single point with density of states (8 atoms, 75 k-points, 600-point k-mesh for the density of states): 28 s on 4 vCPUs (AMD EPYC).", "r²SCAN+rVV10+SOC single point with density of states (8 atoms, 75 k-points, 600-point k-mesh for the density of states): 84 s on 16 vCPUs (Intel Xeon).", "r²SCAN+rVV10+SOC single point with band energies (8 atoms, 75 k-points, bands at 9 k-points): 41 s on 16 vCPUs (Intel Xeon).", "Together these used 84 vCPU-minutes."]}}